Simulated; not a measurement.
{"formula": "SrBi2SnO6", "space_group": "R3", "property": "dielectric response", "method": {"name": "r²SCAN perturbation theory, at 0 K", "program": "dft", "known_error": "In our tests of r²SCAN on salts of Pb or Bi, without spin–orbit coupling, the static permittivity was typically 17% from the measured one and up to 68% (12 crystals), and no electronic permittivity under 10 was compared with a measurement."}, "notes": ["r²SCAN can greatly overstate the polar distortion of a salt of Pb or Bi, and the frequencies and the static permittivity may then be well off.", "The indices and the reflectance, at normal incidence, hold well below the gap and above the vibrations, and the polarisability is by Clausius and Mossotti's relation. A single permittivity is a mean over directions, and the single index and the reflectance follow from the mean electronic permittivity. The principal indices are listed lowest first, and the birefringence is their spread.", "Tensors have x along a and y in the plane of a and b, and a Born tensor is that of the atom at its site's listed position, with a row for each direction of the field. An element's sites are numbered in the structure's order.", "The listed frequencies are harmonic, at Γ and transverse, with each degenerate set given once. Stability away from Γ wasn't calculated.", "The remaining notes are on the crystal's structure and ground state.", "With spin–orbit coupling a gap in r²SCAN is usually too narrow, so it needn't be nearer the real one than the gap without."], "caution": "Some of these results are doubtful; see the notes after them.", "structure": {"cell": {"a": 6.002, "c": 15.032}, "sites": [["Sr", "3a", 0, 0, 0], ["Bi", "3a", 0, 0, 0.2215], ["Bi", "3a", 0, 0, 0.7227], ["Sn", "3a", 0, 0, 0.5153], ["O", "9b", 0.0041, 0.4045, 0.7881], ["O", "9b", 0.0768, 0.6665, 0.281]], "relaxed_in": "r²SCAN", "starting_structure": "a calculated one from the Alexandria database"}, "values": {"static_permittivity": 37.2, "electronic_permittivity": 5.08, "ionic_permittivity": 32.2, "refractive_index": 2.25, "principal_refractive_indices": [2.206, 2.277, 2.277], "birefringence": 0.071, "reflectance_below_the_gap": 0.148, "electronic_polarisability_Å3_per_formula_unit": 21.5, "static_permittivity_tensor": [[43.4, 0, 0], [0, 43.4, 0], [0, 0, 25.0]], "electronic_permittivity_tensor": [[5.18, 0, 0], [0, 5.18, 0], [0, 0, 4.87]], "born_charges_e": [{"site": "Sr", "mean": 2.58, "tensor": [[2.66, 0.07, 0], [-0.07, 2.66, 0], [0, 0, 2.41]]}, {"site": "Bi1", "mean": 4.6, "tensor": [[4.97, -0.58, 0], [0.58, 4.97, 0], [0, 0, 3.86]]}, {"site": "Bi2", "mean": 4.46, "tensor": [[4.29, 0.58, 0], [-0.58, 4.29, 0], [0, 0, 4.79]]}, {"site": "Sn", "mean": 3.87, "tensor": [[3.97, 0.16, 0], [-0.16, 3.97, 0], [0, 0, 3.68]]}, {"site": "O1", "mean": -2.59, "tensor": [[-2.68, -0.3, 0.23], [-0.47, -2.77, -0.83], [0.35, -0.9, -2.31]]}, {"site": "O2", "mean": -2.58, "tensor": [[-3.07, 0.37, -1.0], [0.69, -2.06, 0.67], [-0.63, 0.67, -2.6]]}], "infrared_active_frequencies_cm-1": [73, 100, 129, 132, 173, 178, 226, 234, 263, 270, 308, 308, 376, 434, 463, 503, 537, 592], "permittivity_that_each_adds": [12.7, 0.06, 4.55, 1.92, 2.81, 2.98, 0.12, 0.62, 0.0, 3.11, 0.73, 1.65, 0.41, 0.09, 0.13, 0.28, 0.0, 0.0], "other_optical_frequencies_cm-1": [], "highest_polar_longitudinal_frequency_cm-1": 594}, "ground_state": {"method": "r²SCAN", "program": "dft", "energy_above_hull_meV_per_atom": 87, "magnetic_order": "none"}, "notes_on_the_results": {"notes": ["The k-mesh may be coarse for the vibrations. It wasn't refined further, since a small error in their forces would change the static permittivity by under 4%.", "Of the 32.2 that the ions add to the mean permittivity, 12.7 comes from the vibration at 73 cm⁻¹ (kinetic energy 77% Bi, 10% O and 10% Sn), 4.55 from that at 129 cm⁻¹ (51% Bi, 18% Sn, 16% O and 15% Sr) and 3.11 from that at 270 cm⁻¹ (74% O and 23% Sn). The polar vibrations' mean frequency, weighted by what each adds and taken over inverse squares, is 102 cm⁻¹.", "The lowest optical vibration's kinetic energy is 77% Bi, 10% O and 10% Sn, and the highest one's 100% O.", "In this method a strain lowers the structure's energy, so it is mechanically unstable, and these values are for it undistorted.", "The remaining notes are on the crystal's structure and ground state.", "Without spin–orbit coupling, a wide gap in r²SCAN of an oxide of Bi is typically within about 10% of the measured edge of absorption."]}, "run_times": {"this_property": ["r²SCAN DFPT Γ-point phonons, permittivity and Born charges with their ground state (10 atoms, 4×4×4 k-mesh, further k-points of its own for the field's response): 18 s on 16 vCPUs (AMD EPYC)."]}}